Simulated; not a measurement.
{"formula": "Na3Bi2PuTe6", "space_group": "C2/m", "property": "band gap", "method": {"name": "HSE06, without phonons or spin–orbit coupling", "program": "dft", "known_error": "We have no test on such magnets, and in our tests on four magnetic dioxides of actinides HSE06 missed the measured gap by 0.3 eV on average."}, "notes": ["The least direct gap is taken within one spin.", "HSE06's band edges were sought on its k-mesh, at points where the ground state's bands lie at or near their edges, and where its own levels pointed to a narrower gap. So a place that symmetry doesn't fix is usually taken from those bands, and is only rough.", "Spin–orbit coupling, which is left out, splits a partly filled f shell, and may change this gap markedly.", "Coordinates of k are in the reciprocal axes of the conventional cell.", "The remaining notes are on the crystal's structure and ground state.", "A partly filled 5f shell has several states in r²SCAN, and a calculation can end in one that is up to 0.1 eV per atom above the lowest, with another gap and another ranking of the magnetic orders.", "r²SCAN+rVV10 can choose the wrong magnetic order, or give one to a crystal that really has none."], "caution": "The crystal's structure or ground state is in some doubt; see the notes after the results.", "values": {"band_gap_eV": 2.07, "gap_type": "indirect, but nearly direct", "valence_top_at": "near k = (0.28, 0, −0.11)", "conduction_bottom_at": "zone-boundary point k = (0.5, 0.5, 0)", "least_direct_gap_eV": 2.09, "least_direct_gap_at": "zone-boundary point k = (0.5, 0.5, 0)", "band_gap_with_spin_orbit_eV": null}, "structure": {"cell": {"a": 7.74, "b": 13.431, "c": 7.911, "beta": 109.06}, "sites": [["Na", "2a", 0, 0, 0], ["Na", "4g", 0, 0.3296, 0], ["Bi", "4h", 0, 0.1663, 0.5], ["Pu", "2d", 0, 0.5, 0.5], ["Te", "4i", 0.2457, 0, 0.7437], ["Te", "8j", 0.2464, 0.3326, 0.7391]], "relaxed_in": "r²SCAN+rVV10", "starting_structure": "a calculated one from the Alexandria database"}, "ground_state": {"method": "r²SCAN+rVV10", "program": "dft", "energy_above_hull_meV_per_atom": 3, "band_gap_eV": 0.91, "band_gap_with_spin_orbit_eV": 0.71, "magnetic_order": "ferromagnetic", "kind_of_order_is_decided_in_this_method": false}, "notes_on_the_results": {"notes": ["Both edges belong to the majority spin.", "HSE06 with spin–orbit coupling isn't set up here for magnets. The change that the coupling makes in r²SCAN+rVV10 would leave a gap of 1.87 eV, but what it does to this partly filled shell there needn't hold in HSE06.", "The remaining notes are on the crystal's structure and ground state.", "The ground state's moments on plutonium are the spins alone, without the orbital moments that spin–orbit coupling brings. The real moments on plutonium, and their order, may be quite different, or they may vanish.", "The magnetic order is undecided, since the lowest states are too close to rank with confidence.", "The magnetic order is in doubt, since the runs that ranked the orders may have filled the orbitals differently."]}, "run_times": {"this_property": ["HSE06 single point with band energies, 2 runs (12 atoms, 3×3×3 k-mesh, bands at 7 k-points, spin-polarised): 14 to 21 min each on 16 vCPUs (Intel Xeon).", "PBEsol+U single point, 3 runs (12 atoms, 8 k-points, spin-polarised): 24 s to 2.0 min each on 4 vCPUs (Intel Xeon), summing to 3.2 min.", "PBEsol+U search for the lowest filling of the orbitals (12 atoms, 8 k-points, spin-polarised, light settings): 5.8 min on 4 vCPUs (Intel Xeon).", "Together these used 10 vCPU-hours."]}}